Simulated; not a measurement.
{"formula": "In2TiF6", "space_group": "C2/m", "property": "lattice thermal conductivity", "of": {"temperature_K": 300}, "method": {"name": "harmonic phonons by finite displacements in r²SCAN+U+rVV10", "program": "Our DFT code for the forces and phonopy 4.13 for the interpolation, with our own scripts for the force constants and sums", "known_error": "In our tests of r²SCAN, 11 of 136 crystals with a measured structure had an imaginary mode, and in 7 crystals whose lowest mode was at 20i to 73i cm⁻¹, VASP's lay within 9 cm⁻¹ of it."}, "notes": ["Wavevectors q are in the reciprocal axes of the conventional cell.", "The remaining notes are on the crystal's structure and ground state.", "In our tests on five chlorides and bromides, the gap in r²SCAN with a U was up to 1.5 eV too narrow. We have tested no fluoride, whose gap may be several eV too narrow."], "values": {"conductivity_W_per_m_K": null}, "structure": {"cell": {"a": 6.455, "b": 7.34, "c": 6.863, "beta": 110.77}, "sites": [["In", "4i", 0.3517, 0, 0.673], ["Ti", "2a", 0, 0, 0], ["F", "4i", 0.3006, 0, 0.018], ["F", "8j", 0.0617, 0.1777, 0.2073]], "relaxed_in": "r²SCAN+U+rVV10 (U = 1.4 eV on Ti)", "starting_structure": "a calculated one from the Alexandria database"}, "ground_state": {"method": "r²SCAN+U+rVV10", "program": "our DFT code", "energy_above_hull_meV_per_atom": 29, "magnetic_order": "none"}, "notes_on_the_results": {"notes": ["No conductivity was calculated, since the Boltzmann equation needs every phonon to be real.", "There are imaginary modes at 2 of the 9 wavevectors that were calculated. The lowest calculated mode is 16i cm⁻¹ at q = (0, 0, 1/4). It has 82% of its kinetic energy on F and 15% on In. F moves furthest. So the crystal would probably distort at 0 K, unless zero-point motion prevents it. Heat can make such a structure stable, which harmonic phonons can't show. The interpolation between the waves goes down to 44i cm⁻¹, which may be its own error.", "The remaining notes are on the crystal's structure and ground state.", "An estimate puts this formula's other structure higher. It rests on a stored DFT result in our DFT code's r²SCAN+U, shifted by a fit to the scale of our DFT code's r²SCAN+U+rVV10. Only the shift depends on a structure that a learned potential relaxed."]}, "run_times": {"this_property": ["Our DFT code, r²SCAN+U+rVV10 single point, 3 runs (9 atoms): from 10 s to 13 s (both of those: 192 k-points) on 4 vCPUs (AMD EPYC), summing to 35 s.", "Our DFT code, r²SCAN+U+rVV10 single point, 100 runs: from 6 s (9 atoms, 192 k-points) to 60 s (54 atoms, 30 k-points) on 16 vCPUs, summing to 31 min.", "Our DFT code, r²SCAN+U DFPT permittivity and Born charges with their ground state (9 atoms, 96 k-points, further k-points of its own for the field's response): 32 s on 16 vCPUs (AMD EPYC).", "phonopy, phonon spectrum and thermal properties from given force constants (9 atoms): 4 s on 4 vCPUs (AMD EPYC).", "phonopy, phonon density of states from given force constants (9 atoms): 2 s on 4 vCPUs (AMD EPYC).", "Together these used 8.5 vCPU-hours."]}}